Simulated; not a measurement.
{"series": "Cl on Te's site in different crystals", "what_changes": "the host, in order of its band gap", "about": "These values are gathered from the members' own records, and the series may have further members that aren't given here. A pair of members is compared in the methods that have both. The methods disagree on it if two put it in opposite orders, each by more than any stated margin, and it's otherwise too close to tell if one is within that margin. Signs are counted likewise. A percentage is null where the mean size is within the margin. Agreement between methods doesn't show that they're right.", "quantities": [{"quantity": "the donor level, at which it stops being positive, in eV below the conduction-band bottom", "methods_and_checks": ["Each member is one guest atom in a supercell at one k-point, corrected for the cell's size, and usually by a larger cell in r²SCAN, which in narrow gaps has four. With VASP its structures were searched for in PBEsol and relaxed in r²SCAN, with rVV10 where that is named. The hybrids HSE06 and DD-RSH-CAM, in our DFT code, start mainly from those and from each other's, and r²SCAN's levels are set against HSE06's band edges, so the three aren't independent. Spin–orbit coupling is left out. Where an element has several sites, members may be on different ones. A value that isn't settled is left out, and the members' own records have further doubts. On 104 measured levels r²SCAN was 14% of the gap off on average, which passed our mark. It missed on 3d metals on a site and in Ge. On 105 measured levels HSE06 was 13% of the gap off on average, which passed our mark. It missed on 3d metals on a site, on interstitials and in Ge. On 98 measured levels DD-RSH-CAM was 16% of the gap off on average, which passed our mark. It missed on 3d metals on a site, on interstitials, in Ge, on single acceptors, on interstitial hydrogen and on 3d metals. The tests of the method as it's run here weren't blind: the calculation, and our rules for which values count, were refined after results on those cases had been seen, though nothing was fitted to them. In earlier blind tests against measurement, all three passed our mark on hydrogen and missed it on single donors, and r²SCAN passed it on 3d metals and missed it on single acceptors. A level in the gap is never negative, so the tally of signs says nothing here."], "members": [{"member": "Sb2Te3 (R-3m)", "note": "A hydrogen-like model gives it in each method.", "r²SCAN+rVV10": 0.0, "HSE06": 0.0, "DD-RSH-CAM": 0.0}, {"member": "Te (P3_121)", "r²SCAN+rVV10": 0.21, "HSE06": 0.22, "DD-RSH-CAM": 0.13}, {"member": "BiSbTe3 (P2/m)", "note": "A hydrogen-like model gives it in each method.", "r²SCAN+rVV10": 0.0, "HSE06": 0.0, "DD-RSH-CAM": 0.0}, {"member": "GeTe (R3m)", "note": "A hydrogen-like model gives it in each method.", "r²SCAN+rVV10": 0.0, "HSE06": 0.0, "DD-RSH-CAM": 0.0}, {"member": "Bi2Te3 (R-3m)", "note": "A hydrogen-like model gives it in each method.", "r²SCAN+rVV10": 0.0, "HSE06": 0.0, "DD-RSH-CAM": 0.0}, {"member": "MoTe2 (P6_3/mmc)", "note": "A spread carrier makes it less sure in HSE06 and DD-RSH-CAM.", "r²SCAN+rVV10": 0.06, "HSE06": 0.37, "DD-RSH-CAM": 0.39}, {"member": "CdTe (F-43m)", "note": "It is (+1/−1) in DD-RSH-CAM. A hydrogen-like model gives it in r²SCAN+rVV10 and HSE06.", "r²SCAN+rVV10": 0.01, "HSE06": 0.01, "DD-RSH-CAM": 0.01}, {"member": "ZnTe (F-43m)", "note": "It is (+1/−1) in HSE06 and DD-RSH-CAM. It isn't settled in r²SCAN+rVV10.", "HSE06": 0.55, "DD-RSH-CAM": 0.8}, {"member": "Mg3CdTe4 (P-43m)", "note": "It is (+1/−1) in HSE06 and DD-RSH-CAM. It isn't settled in r²SCAN+rVV10.", "HSE06": 0.4, "DD-RSH-CAM": 0.66}], "agreement": {"margin": 0.05, "all methods": {"on_each_member's_sign": {"agree": 4, "disagree": 0, "too_close_to_tell": 5}, "on_each_pair's_order": {"agree": 23, "disagree": 1, "too_close_to_tell": 12}}, "DD-RSH-CAM against HSE06": {"on_each_member's_sign": {"agree": 4, "disagree": 0, "too_close_to_tell": 5}, "on_each_pair's_order": {"agree": 25, "disagree": 0, "too_close_to_tell": 11}, "mean_difference": 0.0489, "mean_absolute_difference_as_percent_of_the_mean_size": 40.0, "mean_absolute_difference_in_changes_between_members_as_percent_of_their_mean_size": 50.2}, "r²SCAN+rVV10 against HSE06": {"on_each_member's_sign": {"agree": 2, "disagree": 0, "too_close_to_tell": 5}, "on_each_pair's_order": {"agree": 9, "disagree": 1, "too_close_to_tell": 11}, "mean_difference": -0.0457, "mean_absolute_difference_as_percent_of_the_mean_size": 53.3, "mean_absolute_difference_in_changes_between_members_as_percent_of_their_mean_size": 60.9}}}, {"quantity": "the acceptor level, at which it turns negative, in eV above the valence-band top", "methods_and_checks": ["Each member is one guest atom in a supercell at one k-point, corrected for the cell's size, and usually by a larger cell in r²SCAN, which in narrow gaps has four. With VASP its structures were searched for in PBEsol and relaxed in r²SCAN, with rVV10 where that is named. The hybrids HSE06 and DD-RSH-CAM, in our DFT code, start mainly from those and from each other's, and r²SCAN's levels are set against HSE06's band edges, so the three aren't independent. Spin–orbit coupling is left out. Where an element has several sites, members may be on different ones. A value that isn't settled is left out, and the members' own records have further doubts. On 104 measured levels r²SCAN was 14% of the gap off on average, which passed our mark. It missed on 3d metals on a site and in Ge. On 105 measured levels HSE06 was 13% of the gap off on average, which passed our mark. It missed on 3d metals on a site, on interstitials and in Ge. On 98 measured levels DD-RSH-CAM was 16% of the gap off on average, which passed our mark. It missed on 3d metals on a site, on interstitials, in Ge, on single acceptors, on interstitial hydrogen and on 3d metals. The tests of the method as it's run here weren't blind: the calculation, and our rules for which values count, were refined after results on those cases had been seen, though nothing was fitted to them. In earlier blind tests against measurement, all three passed our mark on hydrogen and missed it on single donors, and r²SCAN passed it on 3d metals and missed it on single acceptors. A level in the gap is never negative, so the tally of signs says nothing here."], "members": [{"member": "Sb2Te3 (R-3m)", "note": "None was found in each method."}, {"member": "Te (P3_121)", "r²SCAN+rVV10": 0.46, "HSE06": 0.47, "DD-RSH-CAM": 0.31}, {"member": "BiSbTe3 (P2/m)", "note": "None is counted, though there may be one, in each method."}, {"member": "GeTe (R3m)", "note": "None was found in each method."}, {"member": "Bi2Te3 (R-3m)", "note": "None was found in each method."}, {"member": "MoTe2 (P6_3/mmc)", "note": "None is counted, though there may be one, in each method."}, {"member": "CdTe (F-43m)", "note": "It is (+1/−1) in DD-RSH-CAM. None was found in r²SCAN+rVV10 and HSE06.", "DD-RSH-CAM": 1.95}, {"member": "ZnTe (F-43m)", "note": "It is (+1/−1) in HSE06 and DD-RSH-CAM. It isn't settled in r²SCAN+rVV10.", "HSE06": 1.78, "DD-RSH-CAM": 2.01}, {"member": "Mg3CdTe4 (P-43m)", "note": "It is (+1/−1) in HSE06 and DD-RSH-CAM. It isn't settled in r²SCAN+rVV10.", "HSE06": 2.35, "DD-RSH-CAM": 2.7}], "agreement": {"margin": 0.05, "all methods": {"on_each_member's_sign": {"agree": 3, "disagree": 0}, "on_each_pair's_order": {"agree": 3, "disagree": 0}}, "HSE06 against DD-RSH-CAM": {"on_each_member's_sign": {"agree": 3, "disagree": 0}, "on_each_pair's_order": {"agree": 3, "disagree": 0}, "mean_difference": -0.14, "mean_absolute_difference_as_percent_of_the_mean_size": 14.7, "mean_absolute_difference_in_changes_between_members_as_percent_of_their_mean_size": 21.3}}}, {"quantity": "formation energy from the elements at 0 K, with the Fermi level in mid-gap, in eV", "methods_and_checks": ["The guest comes from its element at 0 K, and any atom that it replaces returns to its own, so no compound limits their chemical potentials. The Fermi level is in the middle of HSE06's gap, and each method has its own lowest charge there. The elements have r²SCAN's structures and magnetic orders in each method, but for weak moments and moves worth under 0.05 eV, and any change that r²SCAN found in a larger supercell is added in each. Unless it's noted otherwise, the r²SCAN and rev-vdW-DF2 values are VASP's, shifted by our DFT code's difference from it on single points in r²SCAN. The HSE06 value comes from the same code and supercells as its levels, with no dispersion forces. The rev-vdW-DF2 value comes from single points in VASP on r²SCAN's structures and spins, at each charge within 0.5 eV of the lowest in r²SCAN. HSE06's and rev-vdW-DF2's formation energies haven't been checked against measurements."], "members": [{"member": "Sb2Te3 (R-3m)", "r²SCAN+rVV10": -0.84, "HSE06": -0.61, "rev-vdW-DF2": -0.79}, {"member": "Te (P3_121)", "r²SCAN+rVV10": -0.32, "HSE06": -0.01, "rev-vdW-DF2": -0.4}, {"member": "BiSbTe3 (P2/m)", "r²SCAN+rVV10": -1.02, "HSE06": -0.78, "rev-vdW-DF2": -0.96}, {"member": "GeTe (R3m)", "r²SCAN+rVV10": -0.16, "HSE06": 0.09, "rev-vdW-DF2": -0.26}, {"member": "Bi2Te3 (R-3m)", "r²SCAN+rVV10": -1.16, "HSE06": -0.91, "rev-vdW-DF2": -1.07}, {"member": "MoTe2 (P6_3/mmc)", "r²SCAN+rVV10": -0.38, "HSE06": 0.13, "rev-vdW-DF2": -0.29}, {"member": "CdTe (F-43m)", "r²SCAN+rVV10": -0.66, "HSE06": -0.48, "rev-vdW-DF2": -0.72}, {"member": "ZnTe (F-43m)", "r²SCAN+rVV10": 0.01, "HSE06": 0.15, "rev-vdW-DF2": -0.1}, {"member": "Mg3CdTe4 (P-43m)", "HSE06": -0.65}], "agreement": {"margin": 0.1, "all methods": {"on_each_member's_sign": {"agree": 4, "disagree": 1, "too_close_to_tell": 3}, "on_each_pair's_order": {"agree": 22, "disagree": 0, "too_close_to_tell": 6}}, "r²SCAN+rVV10 against HSE06": {"on_each_member's_sign": {"agree": 4, "disagree": 1, "too_close_to_tell": 3}, "on_each_pair's_order": {"agree": 23, "disagree": 0, "too_close_to_tell": 5}, "mean_difference": -0.264, "mean_absolute_difference_as_percent_of_the_mean_size": 66.8, "mean_absolute_difference_in_changes_between_members_as_percent_of_their_mean_size": 22.8}, "rev-vdW-DF2 against HSE06": {"on_each_member's_sign": {"agree": 4, "disagree": 1, "too_close_to_tell": 3}, "on_each_pair's_order": {"agree": 23, "disagree": 0, "too_close_to_tell": 5}, "mean_difference": -0.271, "mean_absolute_difference_as_percent_of_the_mean_size": 68.7, "mean_absolute_difference_in_changes_between_members_as_percent_of_their_mean_size": 23.3}}}]}